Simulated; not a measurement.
{"formula": "La4FeRu3As4O4", "space_group": "P-42m", "property": "plasma frequency and Fermi velocity", "method": {"name": "r²SCAN", "program": "The DFT code and BoltzTraP2 26.3.1", "known_error": "In our tests on 28 metals, its plasma frequencies missed the measured ones by 13% in the median and were mostly too high, most of all in the magnets Fe and FeSn, at 1.7 and 2.6 times the measured."}, "notes": ["BoltzTraP2 interpolated the bands from 195 irreducible k-points. The sums over the Fermi surface are at 300 K, without spin–orbit coupling. The plasma frequency is Drude's, unscreened. All electrons are taken to have one mean free path λ, which isn't calculated. Correlations that make electrons heavier are left out.", "These are the figures of the magnetic order that is given, and can change much with that order.", "The remaining notes are on the crystal's structure and ground state.", "r²SCAN can give a metal moments that are too large, or that the real one lacks, and can choose the wrong order."], "caution": "The crystal's structure or ground state is in some doubt; see the notes after the results.", "values": {"plasma_frequency_eV": 1.76, "rms_fermi_velocity_1e5_m_per_s": 3.67, "resistivity_times_mean_free_path_1e-16_ohm_m2": 59.1, "lowest_plasma_frequency_eV": 0.23, "highest_plasma_frequency_eV": 2.15, "resistivity_times_mean_free_path_along_best_axis_1e-16_ohm_m2": 39.6, "resistivity_times_mean_free_path_along_worst_axis_1e-16_ohm_m2": null, "spin_polarisation_of_current_percent": 31}, "structure": {"cell": {"a": 5.779, "c": 8.699}, "sites": [["La", "4n", 0.2504, 0.2504, 0.3602], ["Fe", "1a", 0, 0, 0], ["Ru", "1d", 0.5, 0.5, 0], ["Ru", "2e", 0.5, 0, 0], ["As", "4n", 0.252, 0.252, 0.8494], ["O", "1b", 0.5, 0.5, 0.5], ["O", "1c", 0, 0, 0.5], ["O", "2f", 0.5, 0, 0.5]], "relaxed_in": "r²SCAN", "starting_structure": "a calculated one from the Materials Project"}, "ground_state": {"method": "r²SCAN", "program": "dft", "energy_above_hull_meV_per_atom": 29, "magnetic_order": "ferromagnetic", "kind_of_order_is_decided_in_this_method": false}, "notes_on_the_results": {"notes": ["The plasma frequency is 2.15 eV in the ab plane and 0.23 along c, with a root mean square of 1.76.", "The resistivity times λ is 39.6 × 10⁻¹⁶ Ω m² in the ab plane and 3800 along c, with a harmonic mean of 59.1. A product of over 999 isn't given as a value, since it is only rough, and the k-mesh's noise can make it far too low.", "The mean plasma frequency is 1.43 eV for the majority spin and 1.04 eV for the minority spin, which add in squares. In these sums the two spins have 0.11 and 0.06 states per eV and atom, with root-mean-square velocities of 3.67 and 3.67 × 10⁵ m/s. With one relaxation time, the current's spin polarisation is 31%, in favour of the majority spin.", "The remaining notes are on the crystal's structure and ground state.", "Another structure of this formula, one from the Materials Project in space group P-4m2, lies 8 meV per atom below the crystal.", "The magnetic order is undecided, since the lowest states are too close to rank with confidence."]}, "run_times": {"this_property": ["r²SCAN single point with band energies, 5 runs (16 atoms, 288 k-points, spin-polarised): from 46 s (bands at 84 k-points) to 2.5 min (bands at 320 k-points) on 16 vCPUs (AMD EPYC), summing to 6.8 min.", "BoltzTraP2, band interpolation and Boltzmann transport, 3 runs (16 atoms, 9 bands): from 3 s (39 irreducible k-points) to 3 s (195 irreducible k-points) on 4 vCPUs (AMD EPYC), summing to 9 s.", "Together these used 1.8 vCPU-hours."]}}